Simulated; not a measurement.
{"formula": "Ta(O2)F5", "space_group": "Imm2", "property": "altermagnetism and spin splitting", "method": {"name": "r²SCAN+rVV10", "program": "dft", "known_error": "Its classing of a given order agreed with a second analysis for all 137 antiferromagnets in our tests, so it is as sure as the calculated order and structure."}, "notes": ["The values leave out spin–orbit coupling.", "The remaining notes are on the crystal's structure and ground state.", "Where the moments lie on non-metals, the gap in r²SCAN+rVV10 can be far narrower than a hybrid functional's.", "With spin–orbit coupling a gap in r²SCAN+rVV10 is usually too narrow, so it needn't be nearer the real one than the gap without.", "r²SCAN+rVV10 can choose the wrong magnetic order, or give one to a crystal that really has none."], "structure": {"cell": {"a": 7.182, "b": 8.109, "c": 4.161}, "sites": [["Ta", "2a", 0, 0, 0], ["O", "2b", 0, 0.5, 0.0854], ["O", "2b", 0, 0.5, 0.7954], ["F", "2a", 0, 0, 0.4587], ["F", "8e", 0.1803, 0.1599, 0.9228]], "relaxed_in": "r²SCAN+rVV10", "starting_structure": "a calculated one from the Alexandria database"}, "values": {"is_altermagnet": false, "largest_spin_moment_within_a_sphere_μB": 0.58}, "ground_state": {"method": "r²SCAN+rVV10", "program": "dft", "energy_above_hull_meV_per_atom": 80, "magnetic_order": "antiferromagnetic"}, "notes_on_the_results": {"notes": ["In the calculated order, spins are parallel out to 1.21 Å, and opposed in all of the O1–O2 pairs at 2.95 Å and in all of the O1–O1 pairs at 4.16 Å. An element's sites are numbered as they come in the structure. The real crystal's pattern can be another.", "It isn't an altermagnet, since a translation takes one spin's atoms to the other's, which makes the two spins' bands the same at every k-point. None of the orders that were searched is one."]}}